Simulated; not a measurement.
{"formula": "Mo2AlSi3", "space_group": "P4mm", "property": "optical response and colour of a metal", "method": {"name": "r²SCAN", "program": "dft", "known_error": "In our tests on 21 metals, its reflectance near 633 nm missed the measured one by 4 percentage points in the median, but by 19 to 28 in copper, TiN and AuAl₂, and in an earlier test by 38 in VN."}, "notes": ["The spectrum is that of independent particles, without local fields or spin–orbit coupling. The free electrons' damping isn't calculated, but taken as 0.1 eV. The transitions between bands are smeared by 0.1 eV, and their lifetimes, which would smooth peaks and dips, are left out.", "A reflectance is a flat surface's at normal incidence, and the colour is that of its mirror reflection in daylight. They and ε are means over polarisations. The film is free-standing and has that mean ε, and the sunlight is AM1.5G. The sphere is far smaller than the wavelength, and a value for a range is a mean over photon energy.", "The lowest plasmon is taken as the first energy at which ε₁ rises through zero with an ε₂ under 2, or under 5 if that zero is sharp. The strongest peak of energy loss can lie far higher. Over 8 eV ε₁ often grazes zero, so the plasmon can be many eV wide, and another zero could have counted. Its energy hasn't been tested against measurement."], "values": {"unscreened_plasma_energy_of_free_electrons_eV": 3.18, "least_unscreened_plasma_energy_over_polarisations_eV": 2.09, "polarisation_of_plasmon_and_onset": "across c", "lowest_plasmon_eV": 21.02, "interband_onset_eV": null, "reflectance_percent": {"450 nm": 46, "550 nm": 42, "633 nm": 40, "650 nm": 40}, "permittivity_at_633_nm": {"ε1": 16, "ε2": 9.7}, "interband_ε2": {"0.5 eV": 21, "0.75 eV": 13, "1 eV": 7.3, "1.25 eV": 9.2, "1.5 eV": 9.7, "2 eV": 9.2, "3 eV": 17, "5 eV": 20}, "colour_CIELAB": {"L*": 71, "a*": 0, "b*": -5, "C*": 5}, "sunlight_absorbed_by_an_opaque_piece_percent": 57, "daylight_through_a_10_nm_film_percent": 31, "width_of_hyperbolic_range_eV": 0.0, "absorption_of_a_small_sphere_in_water_um2_per_um3": {"400 to 700 nm": 5.2, "700 to 1350 nm": 4.8}, "mean_interband_ε2_from_800_to_2500_nm": 11}, "structure": {"cell": {"a": 3.201, "c": 8.073}, "sites": [["Mo", "1a", 0, 0, 0], ["Mo", "1b", 0.5, 0.5, 0.4823], ["Al", "1a", 0, 0, 0.6623], ["Si", "1a", 0, 0, 0.3304], ["Si", "1b", 0.5, 0.5, 0.1617], ["Si", "1b", 0.5, 0.5, 0.8328]], "relaxed_in": "r²SCAN", "starting_structure": "a calculated one, made by putting other elements into a structure from the Materials Project or the Crystallography Open Database and relaxing it with the learned potential PET-OMat"}, "ground_state": {"method": "r²SCAN", "program": "dft", "energy_above_hull_meV_per_atom": 38, "magnetic_order": "none"}, "notes_on_the_results": {"notes": ["The free electrons' plasma energy is 3.18 eV (3.6 across c and 2.1 along c). The plasmon is given for light polarised across c, where the crystal conducts best. That polarisation's ε₁ first rises through zero at 0.99 eV, but with an ε₂ of 8.4 that is too damped to count as a plasmon. The lowest zero that is sharp, or has little loss, is the plasmon at 21.02 eV.", "Up to 8 eV, the mean ε₂ of the transitions between bands has a local peak of 24 at 4.5 eV. For light polarised across c, the ε₂ of the transitions between bands is already over 1 at 0.3 eV, the lowest energy that is looked at, so no onset is given. A clear window, in which it stays under 1 just above the plasmon, is looked for only where the plasmon lies under 5 eV.", "At 633 nm, depending on the polarisation, it reflects 38% across c and 45% along c, a contrast of 7 points.", "Between 0.5 and 5 eV, a small sphere of it in water absorbs with its most prominent peak at 0.97 eV, where its cross-section for each volume is 7.7 μm² per μm³ and ε is −1.0 + 8.8i for the polarisation that absorbs most. By 5 eV that cross-section has risen further, to 24. The sphere's plasmon needs ε₁ near −3.5 and a small ε₂.", "From 5.58 eV to 6.17 eV, ε₁ is negative for one polarisation and positive for another, and that is the widest of several such stretches. But to count as hyperbolic it has to be larger in size than ε₂ in both, and no such range is 0.05 eV wide. Within that stretch it comes nearest at 6.02 eV, where ε is −3.9 + 24i across c and 3.2 + 20i along c.", "The remaining notes are on the crystal's structure and ground state.", "The crystal lies 38 meV per atom above another structure of this formula, one built by analogy with a form of Mo₂AlGe₃, in space group P1."]}, "run_times": {"this_property": ["r²SCAN single point with independent-particle optics (6 atoms, 726 k-points, 363-point k-mesh for the optics, 59 bands, k·p interpolation between the k-points): 30 s on 4 vCPUs (AMD EPYC)."]}}